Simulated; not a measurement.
{"formula": "La2Cu3AgGe4", "space_group": "P-4m2", "property": "optical response and colour of a metal", "method": {"name": "r²SCAN", "program": "dft", "known_error": "In our tests on 21 metals, its reflectance near 633 nm missed the measured one by 4 percentage points in the median, but by 19 to 28 in copper, TiN and AuAl₂, and in an earlier test by 38 in VN."}, "notes": ["The spectrum is that of independent particles, without local fields or spin–orbit coupling. The free electrons' damping isn't calculated, but taken as 0.1 eV. The transitions between bands are smeared by 0.1 eV, and their lifetimes, which would smooth peaks and dips, are left out.", "A reflectance is a flat surface's at normal incidence, and the colour is that of its mirror reflection in daylight. They and ε are means over polarisations. The film is free-standing and has that mean ε, and the sunlight is AM1.5G. The sphere is far smaller than the wavelength, and a value for a range is a mean over photon energy.", "r²SCAN puts the filled d bands of Cu too high, so any transitions from them begin too low, in a true metal by some tenths of an eV. r²SCAN misplaces the f levels of La, so the transitions from or to them are unreliable.", "The lowest plasmon is taken as the first energy at which ε₁ rises through zero with an ε₂ under 2, or under 5 if that zero is sharp. The strongest peak of energy loss can lie far higher. Over 8 eV ε₁ often grazes zero, so the plasmon can be many eV wide, and another zero could have counted. Its energy hasn't been tested against measurement."], "structure": {"cell": {"a": 4.319, "c": 10.096}, "sites": [["La", "2g", 0, 0.5, 0.2559], ["Cu", "1a", 0, 0, 0], ["Cu", "2g", 0, 0.5, 0.6205], ["Ag", "1b", 0.5, 0.5, 0], ["Ge", "1c", 0.5, 0.5, 0.5], ["Ge", "1d", 0, 0, 0.5], ["Ge", "2g", 0, 0.5, 0.8603]], "relaxed_in": "r²SCAN", "starting_structure": "a calculated one from the Alexandria database"}, "values": {"unscreened_plasma_energy_of_free_electrons_eV": 4.19, "least_unscreened_plasma_energy_over_polarisations_eV": 3.49, "polarisation_of_plasmon_and_onset": "across c", "lowest_plasmon_eV": 14.24, "interband_onset_eV": null, "reflectance_percent": {"450 nm": 51, "550 nm": 51, "633 nm": 52, "650 nm": 51}, "permittivity_at_633_nm": {"ε1": 1.7, "ε2": 19}, "interband_ε2": {"0.5 eV": 77, "0.75 eV": 45, "1 eV": 27, "1.25 eV": 18, "1.5 eV": 14, "2 eV": 19, "3 eV": 13, "5 eV": 7.2}, "colour_CIELAB": {"L*": 77, "a*": -1, "b*": 1, "C*": 1}, "sunlight_absorbed_by_an_opaque_piece_percent": 42, "daylight_through_a_10_nm_film_percent": 25, "width_of_hyperbolic_range_eV": 0.0, "absorption_of_a_small_sphere_in_water_um2_per_um3": {"400 to 700 nm": 16, "700 to 1350 nm": 7.4}, "mean_interband_ε2_from_800_to_2500_nm": 33}, "ground_state": {"method": "r²SCAN", "program": "dft", "energy_above_hull_meV_per_atom": 48, "magnetic_order": "none"}, "notes_on_the_results": {"notes": ["The free electrons' plasma energy is 4.19 eV (4.5 across c and 3.5 along c). The plasmon is given for light polarised across c, where the crystal conducts best. That polarisation's ε₁ first rises through zero at 1.58 eV, but with an ε₂ of 15 that is too damped to count as a plasmon. The lowest zero that is sharp, or has little loss, is the plasmon at 14.24 eV.", "Up to 8 eV, the mean ε₂ of the transitions between bands has a local peak of 19 at 2.0 eV. For light polarised across c, the ε₂ of the transitions between bands is already over 1 at 0.3 eV, the lowest energy that is looked at, so no onset is given. A clear window, in which it stays under 1 just above the plasmon, is looked for only where the plasmon lies under 5 eV.", "At 633 nm, depending on the polarisation, it reflects 54% across c and 46% along c, a contrast of 8 points.", "Between 0.5 and 5 eV, a small sphere of it in water absorbs with its most prominent peak at 1.55 eV, where its cross-section for each volume is 12 μm² per μm³ and ε is −1.5 + 11i for the polarisation that absorbs most. By 5 eV that cross-section has risen further, to 70. The sphere's plasmon needs ε₁ near −3.5 and a small ε₂.", "From 2.25 eV to 3.36 eV, ε₁ is negative for one polarisation and positive for another, and that is the widest of several such stretches. But to count as hyperbolic it has to be larger in size than ε₂ in both, and no such range is 0.05 eV wide. Within that stretch it comes nearest at 2.76 eV, where ε is −3.3 + 15i across c and 1.8 + 13i along c."]}, "run_times": {"this_property": ["r²SCAN single point with independent-particle optics (10 atoms, 294 k-points, 147-point k-mesh for the optics, 157 bands, k·p interpolation between the k-points): 97 s on 4 vCPUs (AMD EPYC)."]}}